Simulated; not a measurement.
{"formula": "Y2Au2Ga3", "space_group": "C2/m", "property": "optical response and colour of a metal", "method": {"name": "r²SCAN", "program": "dft", "known_error": "In our tests on 21 metals, its reflectance near 633 nm missed the measured one by 4 percentage points in the median, but by 19 to 28 in copper, TiN and AuAl₂, and in an earlier test by 38 in VN."}, "notes": ["The spectrum is that of independent particles, without local fields or spin–orbit coupling. The free electrons' damping isn't calculated, but taken as 0.1 eV. The transitions between bands are smeared by 0.1 eV, and their lifetimes, which would smooth peaks and dips, are left out.", "A reflectance is a flat surface's at normal incidence, and the colour is that of its mirror reflection in daylight. They and ε are means over polarisations. The film is free-standing and has that mean ε, and the sunlight is AM1.5G. The sphere is far smaller than the wavelength, and a value for a range is a mean over photon energy.", "r²SCAN puts the filled d bands of Au too high, so any transitions from them begin too low, in a true metal by some tenths of an eV.", "The lowest plasmon is taken as the first energy at which ε₁ rises through zero with an ε₂ under 2, or under 5 if that zero is sharp. The strongest peak of energy loss can lie far higher. Over 8 eV ε₁ often grazes zero, so the plasmon can be many eV wide, and another zero could have counted. Its energy hasn't been tested against measurement."], "structure": {"cell": {"a": 10.517, "b": 4.342, "c": 6.64, "beta": 113.4}, "sites": [["Y", "4i", 0.3522, 0, 0.223], ["Au", "4i", 0.345, 0, 0.7546], ["Ga", "2a", 0, 0, 0], ["Ga", "4i", 0.0949, 0, 0.4268]], "relaxed_in": "r²SCAN", "starting_structure": "a calculated one from the Alexandria database"}, "values": {"unscreened_plasma_energy_of_free_electrons_eV": 4.12, "least_unscreened_plasma_energy_over_polarisations_eV": 3.64, "polarisation_of_plasmon_and_onset": "in the direction in which the crystal conducts best", "lowest_plasmon_eV": 13.83, "interband_onset_eV": null, "reflectance_percent": {"450 nm": 52, "550 nm": 56, "633 nm": 56, "650 nm": 56}, "permittivity_at_633_nm": {"ε1": -3.2, "ε2": 20}, "interband_ε2": {"0.5 eV": 66, "0.75 eV": 53, "1 eV": 39, "1.25 eV": 33, "1.5 eV": 26, "2 eV": 19, "3 eV": 13, "5 eV": 7.0}, "plasmonic_quality_−ε1/ε2_at_633_nm": 0.16, "colour_CIELAB": {"L*": 79, "a*": -1, "b*": 4, "C*": 4}, "sunlight_absorbed_by_an_opaque_piece_percent": 39, "daylight_through_a_10_nm_film_percent": 25, "width_of_hyperbolic_range_eV": 0.0, "absorption_of_a_small_sphere_in_water_um2_per_um3": {"400 to 700 nm": 17, "700 to 1350 nm": 5.2}, "mean_interband_ε2_from_800_to_2500_nm": 43}, "ground_state": {"method": "r²SCAN", "program": "dft", "energy_above_hull_meV_per_atom": 69, "magnetic_order": "none"}, "notes_on_the_results": {"notes": ["The free electrons' plasma energy is 4.12 eV (4.7 perpendicular to the bc plane, 4.0 along b and 3.6 along c). The plasmon is given for light polarised in the direction in which the crystal conducts best. That polarisation's ε₁ first rises through zero at 5.39 eV, but with an ε₂ of 5.6 that is too damped to count as a plasmon. The lowest zero that is sharp, or has little loss, is the plasmon at 13.83 eV.", "For light polarised in the direction in which the crystal conducts best, the ε₂ of the transitions between bands is already over 1 at 0.3 eV, the lowest energy that is looked at, so no onset is given. A clear window, in which it stays under 1 just above the plasmon, is looked for only where the plasmon lies under 5 eV.", "At 633 nm, by axis, ε is −11 + 22i at 42° from a, 0.25 + 23i along b and 1.6 + 14i at 19° from c. Depending on the polarisation, the reflectance runs from 46 to 66%, a contrast of 20 points.", "The absorption of a small sphere of it in water has no strong, clear peak between 0.5 and 5 eV, but rises to 74 μm² per μm³ by 5 eV. The sphere's plasmon needs ε₁ near −3.5 and a small ε₂.", "From 1.77 eV to 3.03 eV, ε₁ is negative for one polarisation and positive for another, and that is the widest of several such stretches. But to count as hyperbolic it has to be larger in size than ε₂ in both, and no such range is 0.05 eV wide. Within that stretch it comes nearest at 2.52 eV, where ε is −7.5 + 13i at 55° from a and 4.5 + 14i at 31° from c."]}, "run_times": {"this_property": ["r²SCAN single point with independent-particle optics (7 atoms, 480 k-points, 240-point k-mesh for the optics, 102 bands, k·p interpolation between the k-points): 58 s on 4 vCPUs (AMD EPYC)."]}}